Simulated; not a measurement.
{"formula": "Sc4AuGeO", "space_group": "Cmcm", "property": "plasma frequency and Fermi velocity", "method": {"name": "r²SCAN", "program": "The DFT code and BoltzTraP2 26.3.1", "known_error": "In our tests on 28 metals, its plasma frequencies missed the measured ones by 13% in the median and were mostly too high, most of all in the magnets Fe and FeSn, at 1.7 and 2.6 times the measured."}, "notes": ["BoltzTraP2 interpolated the bands from 980 irreducible k-points. The sums over the Fermi surface are at 300 K, without spin–orbit coupling. The plasma frequency is Drude's, unscreened. All electrons are taken to have one mean free path λ, which isn't calculated. Correlations that make electrons heavier are left out."], "values": {"plasma_frequency_eV": 1.84, "rms_fermi_velocity_1e5_m_per_s": 2.09, "resistivity_times_mean_free_path_1e-16_ohm_m2": 36.0, "lowest_plasma_frequency_eV": 1.22, "highest_plasma_frequency_eV": 2.24, "resistivity_times_mean_free_path_along_best_axis_1e-16_ohm_m2": 27.1, "resistivity_times_mean_free_path_along_worst_axis_1e-16_ohm_m2": 62.3}, "structure": {"cell": {"a": 5.993, "b": 14.282, "c": 5.972}, "sites": [["Sc", "4c", 0, 0.0724, 0.25], ["Sc", "4c", 0, 0.4202, 0.25], ["Sc", "8d", 0.25, 0.25, 0], ["Au", "4c", 0, 0.8842, 0.25], ["Ge", "4c", 0, 0.6138, 0.25], ["O", "4c", 0, 0.2522, 0.25]], "relaxed_in": "r²SCAN", "starting_structure": "a calculated one from the Alexandria database"}, "ground_state": {"method": "r²SCAN", "program": "dft", "energy_above_hull_meV_per_atom": 78, "magnetic_order": "none"}, "notes_on_the_results": {"notes": ["The plasma frequency is 2.24 eV along c, 1.90 along a and 1.22 along b, with a root mean square of 1.84. On their own k-mesh, these sums have 0.54 states per eV and atom at the Fermi level.", "The resistivity times λ is 27.1 × 10⁻¹⁶ Ω m² along c, 32.8 along a and 62.3 along b, with a harmonic mean of 36.0."]}, "run_times": {"this_property": ["r²SCAN single point with band energies, 7 runs (14 atoms, 200 k-points): from 10 s (bands at 62 k-points) to 2.3 min (bands at 980 k-points) on 16 vCPUs, summing to 4.8 min.", "BoltzTraP2, band interpolation and Boltzmann transport, 4 runs (14 atoms, 6 bands): from 3 s (62 irreducible k-points) to 7 s (980 irreducible k-points) on 4 vCPUs (AMD EPYC), summing to 16 s.", "Together these used 78 vCPU-minutes."]}}